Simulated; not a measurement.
{"formula": "BiFe2ScO6", "space_group": "R3", "property": "relaxed structure and formation energy", "method": {"name": "r²SCAN+U (U = 2.5 eV on Fe)", "program": "dft", "known_error": "On oxides and halides with a U in our tests, it missed measured formation enthalpies by 0.03 eV per atom and volumes by 1% on average. Its competing phases and elements may have used any of our builds. Put on one zero, their energies agreed within 0.13 meV per atom in nine of ten, but about one magnetic run in fifty ended in another state."}, "notes": ["A learned potential took the relaxation's first steps, and DFT finished it. No distortion of lower symmetry was looked for, except any that an order of spins or orbitals brings, so the crystal may be unstable against one.", "The values with spin–orbit coupling rest on a further run, with no atom moved and the spins started along c. All the others leave it out. In our tests on four compounds of Pb, formation energies lay 0.12 eV per atom below measured enthalpies on average without the coupling, and 0.03 below with it.", "The hull is built from a list of measured and predicted phases of these elements, in the same method. Most of those were relaxed by a learned potential and then loosely by DFT, which in a few left the potential's cell as it was.", "The energies of the metals with a U, and of O₂, F₂ and Cl₂, each have a shift that is fitted to measured formation enthalpies.", "A label such as Fe1 counts that element's sites, in the structure's order.", "Our list of phases has no other structure of this formula, so none was compared.", "In our tests on oxides, the gap in r²SCAN with a U missed measured ones by 0.5 eV on average, and was about as often too wide as too narrow.", "r²SCAN+U can choose the wrong magnetic order, or give one to a crystal that really has none."], "values": {"formation_energy_eV_per_atom": -2.125, "energy_above_hull_meV_per_atom": 56, "band_gap_eV": 2.29, "gap_is_direct": false, "least_direct_gap_eV": 2.37, "density_g_per_cm3": 6.57, "volume_Å3_per_atom": 11.67, "magnetic_order": "ferrimagnetic", "kind_of_order_is_decided_in_this_method": true, "net_moment_μB_per_formula_unit": 0.0, "formation_energy_with_spin_orbit_eV_per_atom": -2.074, "band_gap_with_spin_orbit_eV": 2.22, "dimensions_of_bonding": 3, "is_polar": true, "nearest_neighbours_Å": {"Fe–O": 1.95, "Sc–O": 2.14, "Bi–O": 2.34}, "neighbours": {"Bi": "6 O (3 at 2.34 and 3 at 2.39 Å)", "Fe1": "6 O (3 at 1.95 and 3 at 2.14 Å) [FeO₆ octahedron, angles 82 to 99°]", "Fe2": "6 O (3 at 1.99 and 3 at 2.10 Å) [FeO₆ octahedron, angles 78 to 101°]", "Sc": "6 O (3 at 2.14 and 3 at 2.15 Å) [ScO₆ octahedron, angles 76 to 108°]", "O1": "2 Fe at 1.99 and 2.14 Å, 1 Sc at 2.14 Å and 1 Bi at 2.39 Å", "O2": "2 Fe at 1.95 and 2.10 Å, 1 Sc at 2.15 Å and 1 Bi at 2.34 Å"}, "shortest_distances_of_other_pairs_Å": {"Fe–Sc": 2.96, "Bi–Fe": 3.1, "Bi–Sc": 3.77, "Fe–Fe": 3.85}, "lowest_mixture_of_other_formulas": [{"formula": "Fe2O3", "space_group": "R-3c", "share_of_atoms": 0.5, "formation_energy_eV_per_atom": -1.703, "structure_is_from": "the Materials Project"}, {"formula": "Bi2O3", "space_group": "P2_1/c", "share_of_atoms": 0.25, "formation_energy_eV_per_atom": -1.373, "structure_is_from": "the Materials Project"}, {"formula": "Sc2O3", "space_group": "Ia-3", "share_of_atoms": 0.25, "formation_energy_eV_per_atom": -3.946, "structure_is_from": "the Materials Project"}], "energy_above_that_mixture_meV_per_atom": 56}, "structure": {"cell": {"a": 5.388, "c": 13.927}, "sites": [["Bi", "3a", 0, 0, 0], ["Fe", "3a", 0, 0, 0.2227], ["Fe", "3a", 0, 0, 0.7259], ["Sc", "3a", 0, 0, 0.5132], ["O", "9b", 0.0439, 0.6947, 0.7911], ["O", "9b", 0.0958, 0.3546, 0.2891]], "relaxed_in": "r²SCAN+U (U = 2.5 eV on Fe)", "before_relaxation": {"source": "a calculated one from the Alexandria database", "space_group": "R3", "cell": {"a": 5.443, "c": 14.152}, "sites": [["Bi", "3a", 0, 0, 0], ["Fe", "3a", 0, 0, 0.2213], ["Fe", "3a", 0, 0, 0.7252], ["Sc", "3a", 0, 0, 0.5126], ["O", "9b", 0.0401, 0.6928, 0.7902], ["O", "9b", 0.0907, 0.3558, 0.2871]]}}, "notes_on_the_results": {"notes": ["Through its 6 O, Bi shares a face with 1 Fe, edges with 3 Fe, and corners with 3 Fe and 6 Sc. Through its 6 O, Fe1 shares a face with 1 Bi, edges with 3 Sc, and corners with 3 Bi and 6 Fe (Fe–O–Fe 138 to 151°). Through its 6 O, Fe2 shares a face with 1 Sc, edges with 3 Bi, and corners with 6 Fe (Fe–O–Fe 138 to 151°) and 3 Sc. Through its 6 O, Sc shares a face with 1 Fe, edges with 3 Fe, and corners with 6 Bi and 3 Fe.", "The formation energy is relative to rhombohedral Bi, Fe's fitted energy, hcp Sc (ferromagnetic in r²SCAN, unlike the real metal; the moments lower that metal by about 40 meV per Sc atom) and O₂'s fitted energy.", "Its opposed Fe moments are equal, as in an antiferromagnet, and it counts as ferrimagnetic only because no symmetry relates their sites.", "Occupations of the d shells' natural orbitals, out of 1 for each spin, with U = 2.5 eV on Fe: Fe1, majority 1.00 × 3, 0.99 × 2 and minority 0.26 × 2, 0.11 × 2, 0.10; Fe2, majority 1.00 × 3, 0.99 × 2 and minority 0.26 × 2, 0.11, 0.10 × 2.", "The band gap runs from the top of the valence bands at the zone-boundary point k = (0, 0, 1.5) in the spin of the negative moments to the bottom of the conduction bands at the zone-boundary point k = (0, 0, 1.5) in the other. The least direct gap within one spin lies at a point near k = (0.28, −0.1, 1.38). Here k is in the reciprocal axes of the conventional cell."]}, "run_times": {"relaxation_and_ground_state": ["The learned potential PET-OMat, first guess at the structure, which DFT may not use (10 atoms): 8 s on 4 vCPUs (Intel Xeon).", "r²SCAN+U single point, 9 runs: from 7 s (10 atoms, 4×4×4 k-mesh, light settings) to 25 s (10 atoms, 7×7×7 k-mesh, spin-polarised) on 4 vCPUs (AMD EPYC), summing to 2.0 min.", "r²SCAN+U single point, 4 runs (20 atoms, 32 k-points, spin-polarised, light settings): 8 to 10 s each on 16 vCPUs (AMD EPYC), summing to 36 s.", "r²SCAN+U relaxation, 2 runs (10 atoms, 98 k-points, spin-polarised): 12 s (6 steps) and 13 s (7 steps) on 16 vCPUs (AMD EPYC).", "r²SCAN+U single point with band energies, 3 runs (10 atoms, 7×7×7 k-mesh, spin-polarised): from 11 s (bands at 22 k-points) to 15 s (bands at 94 k-points) on 16 vCPUs (AMD EPYC), summing to 38 s.", "r²SCAN+U single point with band energies (10 atoms, 4×4×4 k-mesh, bands at 16 k-points, spin-polarised): 11 s on 4 vCPUs (AMD EPYC).", "r²SCAN+U+SOC single point with band energies (10 atoms, 4×4×4 k-mesh, bands at 16 k-points): 7 s on 16 vCPUs (AMD EPYC).", "Together these used 38 vCPU-minutes."]}}